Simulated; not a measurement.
{"formula": "NdCuS2", "space_group": "P2_1/c", "property": "Bader charges", "method": {"name": "r²SCAN, with Bader's analysis of the density", "program": "our DFT code", "known_error": "In our tests on ten compounds of lanthanides with 4f in the core, our DFT code's charge on the lanthanide was 0.03 to 0.08 e higher than VASP's, and no other element's differed by more."}, "notes": ["Sites are numbered by element in the order of the structure's list, and are given only where an element's atoms differ by 0.05 e or more.", "A Bader charge is not an oxidation state: in a salt it's usually smaller, and in an alloy it also counts how the atoms share the space.", "Our own script averages the atoms' charges, and gives any maximum of the density on a bond between two like atoms of a non-metal or metalloid to those atoms.", "The remaining notes are on the crystal's structure and ground state.", "Nd is calculated as trivalent, with its 4f electrons held in the core, so their moment and levels are left out. Its PAW file is pslibrary's, regenerated with an added f projector that was set by agreement with VASP.", "r²SCAN puts Cu's and Ag's filled d levels too high, so such a compound's gap is typically 0.6 to 1.1 eV too narrow, and can close."], "caution": "The crystal's structure or ground state is in some doubt; see the notes after the results.", "structure": {"cell": {"a": 6.522, "b": 7.19, "c": 6.863, "beta": 97.74}, "sites": [["Nd", "4e", 0.191, 0.0514, 0.3013], ["Cu", "4e", 0.4232, 0.6594, 0.4465], ["S", "4e", 0.0861, 0.7256, 0.4983], ["S", "4e", 0.4128, 0.1154, 0.7239]], "relaxed_in": "r²SCAN", "starting_structure": "a measured one from the Crystallography Open Database"}, "values": {"mean_charges_e": {"Nd": 1.93, "Cu": 0.45, "S": -1.19}, "charges_of_unlike_sites_e": {"S1": -1.24, "S2": -1.15}, "mean_basin_volumes_Å3": {"Nd": 18.4, "Cu": 12.9, "S": 24.2}}, "ground_state": {"method": "r²SCAN", "program": "our DFT code", "energy_above_hull_meV_per_atom": 0, "magnetic_order_without_4f_moments": "none"}, "notes_on_the_results": {"notes": ["The remaining notes are on the crystal's structure and ground state.", "Learned potentials relaxed some other structures of this formula and put them higher, and DFT didn't calculate them, so one may still be lower."]}, "run_times": {"this_property": ["Our DFT code, r²SCAN single point with Bader charges (16 atoms, 126 k-points): 18 s on 16 vCPUs (AMD EPYC)."]}}